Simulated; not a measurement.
{"formula": "Ba2YPaO6", "space_group": "C2/m", "property": "band gap under pressure", "method": {"name": "r²SCAN, from cells of slightly less and more volume with the shape and atoms relaxed, at 0 K", "program": "dft", "known_error": "In our tests of r²SCAN on nine mostly stiff crystals without moments, the gap's dE/d ln V was on average 1.0 eV from the measured one and its dE/dP 7 meV per GPa, though a soft crystal's error per GPa can be many times that."}, "notes": ["The slopes leave out spin–orbit coupling, which can change them.", "The remaining notes are on the crystal's structure and ground state.", "Few compounds of Pa have been made, so a missing competing phase is likelier than usual.", "Where empty 5f levels set the gap, that in r²SCAN can be far narrower than a hybrid functional's, and we haven't tested it against measurement.", "With spin–orbit coupling a gap in r²SCAN is usually too narrow, so it needn't be nearer the real one than the gap without."], "values": {"gap_slope_with_pressure_meV_per_GPa": 10.6, "gap_slope_with_log_volume_eV": -1.31, "least_direct_gap_slope_with_log_volume_eV": -1.38, "hydrostatic_bulk_modulus_GPa": 124}, "structure": {"cell": {"a": 10.702, "b": 6.177, "c": 6.225, "beta": 125.59}, "sites": [["Ba", "4i", 0.2502, 0, 0.7423], ["Y", "2a", 0, 0, 0], ["Pa", "2d", 0, 0.5, 0.5], ["O", "4i", 0.2553, 0, 0.1783], ["O", "8j", 0.0424, 0.2544, 0.2972]], "relaxed_in": "r²SCAN", "starting_structure": "a guess, made by putting other elements into another crystal's structure, and relaxing or resizing it with learned potentials"}, "ground_state": {"method": "r²SCAN", "program": "dft", "energy_above_hull_meV_per_atom": 0, "band_gap_eV": 3.85, "band_gap_with_spin_orbit_eV": 3.6, "magnetic_order": "none"}, "notes_on_the_results": {"notes": ["With 2% less and more volume (steps of 0.02 in ln V), and the shape and atoms relaxed, the pressure changes by +2.58 and −2.37 GPa, which is a bulk modulus of 124 GPa. Each 1% of volume changes a by 0.33%, b by 0.38% and c by 0.25%, and the angles too.", "The r²SCAN gap changes by +26 meV when squeezed and by −27 meV when stretched, so dE/d ln V is −1.31 eV and dE/dP is 10.6 meV per GPa.", "The least direct gap changes by +27 meV when squeezed and by −28 meV when stretched, so its dE/d ln V is −1.38 eV and its dE/dP is 11.2 meV per GPa."]}, "run_times": {"this_property": ["r²SCAN relaxation in a fixed cell, 7 runs (10 atoms, 6×6×6 k-mesh): from 9 s (2 steps) to 23 s (4 steps) on 16 vCPUs (Intel Xeon), summing to 2.0 min.", "r²SCAN single point with band energies, 3 runs (10 atoms, 60 k-points, bands at 73 k-points): 22 to 24 s each on 4 vCPUs (Intel Xeon), summing to 69 s.", "Together these used 36 vCPU-minutes."]}}